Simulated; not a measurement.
{"material": "amorphous Zn₆₀Si₂₀W₂₀ oxide", "nominal_atomic_percent": {"O": 61.54, "Si": 7.69, "W": 7.69, "Zn": 23.08}, "how_its_cells_were_made": "The learned potential PET-MAD-S 1.6 cooled 6 melts of about 104 atoms (starting temperature 2300 to 2600 K) at 50 to 58 K/ps, with its pressure corrected to DFT's, to 45% of their starting temperature, and then to 300 K in a few ps. VASP, in r²SCAN+rVV10 without spin, then relaxed each glass's atoms and volume at 0 K. Springs kept the hot anions from pairing. So fast a quench leaves more disorder than a real glass has, and the composition may really crystallise or unmix.", "cell": "Number 1 of 6. One cell's values scatter about the glass's.", "atoms_in_the_cell": {"O": 64, "Si": 8, "W": 8, "Zn": 24}, "structure": {"method": "A learned potential's quench, last relaxed in r²SCAN+rVV10 by our DFT code.", "cubic_cell_side_angstrom": 11.071, "positions_angstrom": {"O": [[3.81, 3.45, 5.11], [1.35, 4.69, 8.71], [6.13, 0.21, 7.19], [7.67, 9.95, 8.78], [3.55, 0.58, 6.72], [10.92, 10.76, 1.9], [0.91, 2.05, 9.74], [0.66, 5.65, 0.03], [7.61, 2.76, 4.44], [6.08, 2.86, 6.68], [9.67, 1.99, 3.29], [4.27, 7.11, 4.46], [2.58, 4.74, 2.31], [7.83, 4.84, 2.99], [5.25, 7.49, 7.15], [2.55, 1.4, 3.73], [6.76, 0.09, 10.92], [3.77, 9.26, 0.24], [10.21, 4.28, 1.92], [6.02, 4.93, 5.17], [9.92, 2.35, 8.37], [7.36, 1.83, 8.99], [5.25, 3.25, 3.08], [0.72, 7.29, 9.09], [2.71, 9.92, 2.64], [6.4, 7.24, 10.45], [9.92, 5.4, 9.17], [2.53, 8.29, 6.44], [8.99, 0.92, 6.21], [0.71, 0.73, 6.66], [0.76, 7.34, 3.57], [2.34, 9.87, 8.82], [10.77, 10.27, 4.61], [4.61, 5.38, 10.25], [10.48, 9.37, 7.32], [2.11, 5.54, 5.24], [1.36, 2.28, 1.28], [8.22, 7.53, 7.95], [6.78, 5.46, 8.55], [1.21, 8.67, 0.88], [1.69, 3.21, 6.42], [9.59, 1.97, 10.99], [8.41, 4.41, 6.86], [5.14, 9.58, 9.09], [3.12, 3.21, 10.63], [3.38, 7.37, 1.79], [9.71, 8.54, 10.8], [7.24, 7.53, 4.38], [4.68, 0.85, 9.41], [6.21, 8.95, 2.25], [10.22, 4.54, 4.66], [7.14, 2.3, 1.19], [7.78, 10.16, 4.7], [7.14, 4.62, 10.94], [5.34, 1.12, 4.77], [10.45, 10.97, 9.58], [2.63, 0.52, 10.93], [10.28, 6.41, 6.63], [9.19, 8.54, 2.64], [7.79, 0.08, 2.29], [5.1, 0.62, 1.78], [5.52, 5.84, 1.89], [3.74, 4.81, 7.32], [4.83, 9.79, 5.39]], "Si": [[2.8, 4.34, 6.06], [4.95, 0.26, 6.1], [2.07, 2.06, 10.91], [2.72, 8.81, 1.47], [6.23, 5.65, 10.08], [0.49, 5.77, 9.48], [10.42, 1.49, 9.67], [6.61, 0.76, 1.36]], "W": [[7.63, 8.95, 3.38], [3.64, 10.39, 9.85], [10.4, 10.84, 6.23], [9.28, 3.83, 3.35], [6.5, 0.23, 9.07], [4.2, 8.14, 5.89], [8.97, 5.89, 7.68], [5.85, 3.12, 4.85]], "Zn": [[5.68, 4.85, 7.15], [2.3, 1.51, 5.66], [3.83, 5.39, 0.99], [0.54, 3.11, 7.87], [3.23, 3.14, 3.15], [8.16, 2.48, 7.24], [6.46, 4.09, 1.69], [8.2, 0.89, 4.19], [5.5, 7.65, 1.06], [1.35, 0.63, 2.49], [7.95, 2.93, 10.58], [3.3, 4.39, 9.15], [6.15, 6.13, 3.66], [0.96, 4.23, 1.35], [4.08, 0.17, 3.23], [9.49, 0.97, 1.61], [0.24, 6.18, 4.98], [2.5, 6.46, 3.41], [9.39, 9.07, 9.03], [10.91, 7.33, 0.42], [0.02, 9.01, 3.01], [6.48, 8.14, 8.69], [1.21, 8.57, 7.84], [10.92, 10.0, 0.12]]}}, "density": {"method": "The volume that VASP's r²SCAN+rVV10 gave after the learned potential's quench.", "known_error": "It was 4% from the measured density (root mean square) in 45 oxide glasses and dense films.", "g_per_cm3": 5.25}, "thermal_conductivity": {"method": "Calculated by the harmonic theory of Allen and Feldman, in r²SCAN+rVV10 without spin, by our plane-wave PAW DFT code. That relaxed the cell's atoms again at its volume, to 0.003 eV/Å, and found its force constants by perturbation theory, at 500 eV and Γ. They were interpolated to 4×4×4 wavevectors, with the long-ranged forces of the Born charges. A mode's diffusivity sums its couplings to the others by the heat flux, and we gave that sum's delta function a Gaussian's standard deviation of 1 meV, which is four spacings of the lower half of the modes. The modes have Bose–Einstein statistics, and the structure is frozen at every temperature. Anharmonicity, the long free paths of sound waves, any electrons' heat and a film's interfaces are left out.", "known_error": "It usually reads low, and it failed its check on films. For about 55 bulk oxide glasses at room temperature, it gave a median 0.8 of the measured value, and 0.65 to 1.1 for eight in ten. About a quarter of those were measured as diffusivities, which we multiplied by our own heat capacities. For 19 oxide and nitride films the median was 0.8 too, but that range was 0.5 to 1.6, and it predicted the changes between one laboratory's films no better than assuming none. In–Zn and In–Ga–Zn oxides read 0.45 to 0.75, and no oxide of Hf or Zr could be checked. Other temperatures are nearly unchecked, and the cold values can be much lower still, as Si₃N₄'s was at 100 K.", "at_300_k_w_per_m_k": 0.603, "along_x_y_and_z_at_300_k_w_per_m_k": [0.572, 0.635, 0.604], "by_temperature_w_per_m_k": {"100 K": 0.374, "150 K": 0.471, "200 K": 0.531, "250 K": 0.573, "300 K": 0.603, "400 K": 0.644, "500 K": 0.669, "600 K": 0.684}}, "dielectric_response": {"method": "Perturbation theory in r²SCAN+rVV10 by our DFT code, on a shifted 2×2×2 mesh, with the ions' part from the harmonic modes at Γ. One soft mode can dominate that part in a cell.", "known_error": "These weren't themselves checked against measurements. In 356 oxide cells both constants were a median 2% above those of a method in VASP, whose static constant erred by about 25% against measured oxides. That one was 1.6 to 1.8 times too high for five of nine films with much La or Zr, and only 0.4 to 0.6 of the four highest measured constants, those of Nb₂O₅, SrTa₂O₆, LaLuO₃ and a bismuth borate.", "electronic_dielectric_constant": 3.49, "static_dielectric_constant": 11.1, "mean_born_charges_e": {"O": -1.88, "Si": 3.37, "W": 4.98, "Zn": 2.24}}, "run_times": ["r²SCAN+rVV10 relaxation, perturbation theory with a field and Allen–Feldman sums in our DFT code (104 atoms): 635 s on 16 vCPUs (AMD EPYC)."]}